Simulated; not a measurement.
{"formula": "Th4Fe13Sn5", "space_group": "P4/mbm", "property": "band gap", "method": {"name": "HSE06, without phonons or spin–orbit coupling", "program": "dft", "known_error": "In our tests HSE06 closed several narrow gaps, of up to 0.3 eV, and an optical one of 0.75 eV. A zero can also be false where the real crystal has a lower symmetry."}, "notes": ["The remaining notes are on the crystal's structure and ground state.", "r²SCAN puts the magnetic metals Cr, Fe and Co too low in energy beside many of their compounds, so one that has been made can seem unstable, most of all where that element is among its competing phases.", "r²SCAN can give a metal moments that are too large, or that the real one lacks, and can choose the wrong order."], "caution": "The crystal's structure or ground state is in some doubt; see the notes after the results.", "structure": {"cell": {"a": 8.275, "c": 12.076}, "sites": [["Th", "4e", 0, 0, 0.2808], ["Th", "4g", 0.1556, 0.6556, 0], ["Fe", "2c", 0, 0.5, 0.5], ["Fe", "8j", 0.0666, 0.7938, 0.5], ["Fe", "8k", 0.1186, 0.6186, 0.3224], ["Fe", "8k", 0.322, 0.822, 0.3946], ["Sn", "2a", 0, 0, 0], ["Sn", "8k", 0.3522, 0.8522, 0.1814]], "relaxed_in": "r²SCAN", "starting_structure": "a calculated one from the Materials Project"}, "values": {"band_gap_eV": 0.0}, "ground_state": {"method": "r²SCAN", "program": "dft", "energy_above_hull_meV_per_atom": 27, "band_gap_eV": 0.0, "band_gap_with_spin_orbit_eV": 0.0, "magnetic_order": "ferromagnetic", "kind_of_order_is_decided_in_this_method": false}, "notes_on_the_results": {"notes": ["Neither spin has a gap at the Fermi level in HSE06.", "The remaining notes are on the crystal's structure and ground state.", "The magnetic order is undecided, since the lowest states are too close to rank with confidence."]}, "run_times": {"this_property": ["HSE06 single point with band energies (44 atoms, 4 k-points, bands at 9 k-points, spin-polarised): 5.1 min on 32 vCPUs (Intel Xeon).", "HSE06 single point (44 atoms, 4 k-points, spin-polarised): 5.5 min on 16 vCPUs (Intel Xeon).", "Together these used 4.2 vCPU-hours."]}}